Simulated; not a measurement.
{"what": "The passage of one Co atom through monolayer 1H-WS₂ with two S vacancies, one in each face and as close as they can be.", "series": ["Metals through monolayer 1H-WS₂ with two S vacancies, one in each face and as close as they can be (the metal changes)", "Co through openings in monolayer 1H-WS₂ (the opening changes)", "Co through sheets with two chalcogen vacancies, one in each face and as close as they can be (the sheet changes)"], "method": "Plane-wave PAW DFT in our DFT code, with a smooth cutoff about 510 eV, Gaussian smearing of 0.01 eV, a dipole correction and a search for lower electronic states at each minimum and top. Structures, and every value that names no other method, are from r²SCAN+rVV10 on Γ alone, at its own lattice constant. The values of HSE06+rVV10, rev-vdW-DF2, RPBE are single points at those structures, and not their own minima or saddles. HSE06's rVV10 has our DFT code's own fitted damping. RPBE has no dispersion. Each value under energies includes the change that r²SCAN+rVV10 gave on a Γ-centred 3×3 k-mesh. The periodic cell is neutral, with one guest, and the sheet free-standing, with no substrate, metal film or field. Energies are static, with no zero-point or thermal terms, and with collinear spin and no spin–orbit coupling.", "search": "The learned potential PET-MAD-S 1.6 proposed the structures: it dropped the atom on up to ten spots of each face (or of one, where they're alike) and put it at 16 random places in the sheet, all within 2.4 Å of the defect's middle, and relaxed 13 ways through, of which 1 had its minima relaxed in DFT. The minima and tops given here were then relaxed in r²SCAN+rVV10, with every atom free and the cell fixed, the tops by a climbing elastic band. The atom was also dropped into the widest channel in r²SCAN+rVV10 itself. The path is the lowest over all those hops, which may be joined through copies by symmetry. Hops that looked far lower than the highest weren't climbed. No path was tried on which the atom stays behind in place of one of the sheet's, so a lower route may exist.", "lab_check": "The barriers are unchecked, as we found no measured one for a metal's passage through a known opening. Against related measurements, mostly on supported sheets or bulk crystals, r²SCAN+rVV10 missed two of our marks. Taking a top under the free atom's energy plus 0.3 eV as passable, it gave 4 of 5 reported outcomes (3 of them inferred with DFT's help), but not the only one that was blocked, Au at bilayer silica. For K on graphene it gave a binding 46% (0.46 eV) stronger, and a height just over 7% lower, than those on graphite, against marks of 25% and 7%. It met our marks on 6 bond lengths in graphene's holes (1.2% off on average; 4 are EXAFS fits of N-doped carbon powders) and on adatoms' sites and magnetism (5 of 6 right, but not Co's site).", "known_errors": "The search can miss a lower path or minimum. A second one, with other random starts and twice the effort, moved 5 of 58 random cases' barriers by over 0.1 eV: one down by 0.4 eV (53%), and four up by 8 to 14%. Another learned potential led DFT to a barrier over 0.1 eV lower in 2 of 27 (by 4 to 5%), and to such a deeper minimum in 1 of 28 (by 7% of its binding). Cells about twice as large moved 10 barriers by 0.05 eV on average (1.5% of their mean, but 45% of the smallest), and their binding energies by up to 7%, though the cases that depend most on the k-mesh weren't among them. In 4 cases VASP, on the same structures, differed by up to 0.02 eV in the barrier (at most 8%) and up to 0.13 eV in the binding energy (29% of that one).", "definitions": "A minimum counts if the guest has pulled none of the sheet's atoms from its place and lies within 3.2 Å of the defect's axis, or else only where no other was found. A landing is the lowest such one that an atom dropped from that side relaxed into, which can lie within the sheet, or at which the proposed paths stopped at over 2.1 Å from the middle on that side, if the way from there has the same top. A barrier is the path's top over that landing, so it leaves out the energy to get away again afterwards. The binding energy is the free atom's and the empty sheet's, less that of the deepest minimum that counts, which needn't lie on the path. A height is over the sheet's middle plane, as that lies about the atom. The solid metal is hcp Co.", "empty_sheet": {"cell": "W27S52", "unstrained_lattice_constant_A": 3.17, "faces_are_alike": true, "widest_straight_channel_radius_to_the_nuclei_A": 1.73, "cell_moment_muB": {"r²SCAN+rVV10": 0.0, "HSE06+rVV10": 0.0, "rev-vdW-DF2": 0.0, "RPBE": 0.0}, "highest_filled_and_lowest_empty_level_from_the_upper_vacuum_eV": {"r²SCAN+rVV10": [-5.91, -4.51], "HSE06+rVV10": [-6.19, -4.34]}, "about": "This is the lowest form that was found from starts near the plain cut. One whose atoms have hopped to other sites could be lower.", "largest_move_as_the_opening_relaxed_A": 0.19}, "free_atom_moment_muB": {"r²SCAN+rVV10": 3.0, "HSE06+rVV10": 3.0, "rev-vdW-DF2": 3.0, "RPBE": 3.0}, "energies": {"barrier_from_above_eV": {"r²SCAN+rVV10": 2.53, "HSE06+rVV10": 3.13, "rev-vdW-DF2": 2.3, "RPBE": 2.8}, "binding_energy_eV": {"r²SCAN+rVV10": 3.39, "HSE06+rVV10": 2.83, "rev-vdW-DF2": 3.59, "RPBE": 2.81}, "top_over_the_free_atom_eV": {"r²SCAN+rVV10": -0.86, "HSE06+rVV10": 0.3, "rev-vdW-DF2": -1.29, "RPBE": -0.01}, "deepest_minimum_over_the_solid_metal_eV": {"r²SCAN+rVV10": 1.5}, "top_over_the_solid_metal_eV": {"r²SCAN+rVV10": 4.03}, "deepest_minimum_over_an_adatom_on_the_perfect_sheet_eV": {"r²SCAN+rVV10": -1.25, "HSE06+rVV10": -1.69, "rev-vdW-DF2": -1.09, "RPBE": -1.1}, "top_over_an_adatom_on_the_perfect_sheet_eV": {"r²SCAN+rVV10": 1.28, "HSE06+rVV10": 1.44, "rev-vdW-DF2": 1.21, "RPBE": 1.69}}, "agreement": {"barrier_from_above": "The 4 functionals span 0.83 eV (33% of r²SCAN+rVV10's value), and agree on the sign.", "binding_energy": "The 4 functionals span 0.78 eV (23% of r²SCAN+rVV10's value), and agree on the sign.", "top_over_the_free_atom": "The 4 functionals span 1.59 eV (185% of r²SCAN+rVV10's value), and differ in sign."}, "rates": {"about": "log₁₀ of the passages a second of an atom at the upper landing, by Arrhenius's law with an assumed, and not calculated, attempt frequency of 10¹³ per second. It leaves out getting away on the far side, and the atom's leaving by easier ways.", "at_100_C": {"r²SCAN+rVV10": -21.2, "HSE06+rVV10": -29.3, "rev-vdW-DF2": -18.1, "RPBE": -24.8, "spread_in_decades": 11.2}, "at_400_C": {"r²SCAN+rVV10": -5.9, "HSE06+rVV10": -10.4, "rev-vdW-DF2": -4.2, "RPBE": -8.0, "spread_in_decades": 6.2}}, "landing_from_above": {"height_A": 1.86, "nearest_neighbours_A": {"W": [2.47, 2.54, 2.54]}, "guest_hirshfeld_moment_muB": 1.57, "guest_bader_charge_e": 0.18, "largest_move_of_a_sheet_atom_A": 0.09, "cell_moment_muB": {"r²SCAN+rVV10": 1.0, "HSE06+rVV10": 1.0, "rev-vdW-DF2": 1.0, "RPBE": 1.0}, "highest_filled_and_lowest_empty_level_from_the_upper_vacuum_eV": {"r²SCAN+rVV10": [-5.24, -4.32], "HSE06+rVV10": [-5.6, -4.14]}}, "top_of_the_path": {"height_A": -0.0, "nearest_neighbours_A": {"W": [2.16, 2.16, 2.16]}, "guest_hirshfeld_moment_muB": 1.11, "guest_bader_charge_e": -0.48, "sheet_bonds_opened": ["W–W from 2.84 to 3.75 Å", "W–W from 2.84 to 3.75 Å", "W–W from 2.84 to 3.75 Å"], "largest_move_of_a_sheet_atom_A": 0.53, "cell_moment_muB": {"r²SCAN+rVV10": 1.0, "HSE06+rVV10": 1.0, "rev-vdW-DF2": 1.0, "RPBE": 1.0}, "highest_filled_and_lowest_empty_level_from_the_upper_vacuum_eV": {"r²SCAN+rVV10": [-5.59, -5.03], "HSE06+rVV10": [-5.87, -4.57]}, "energy_of_bending_the_sheet_alone_eV": 3.88}, "path": {"about": "From above to below, in r²SCAN+rVV10, without the finer mesh. Energies count from the landing from above, and the images' include the smearing's entropy.", "steps": [{"minimum_eV": 0.0, "height_A": 1.86, "nearest_neighbours_A": {"W": [2.47, 2.54, 2.54]}}, {"hop": "climbed", "top_eV": 2.55, "images_height_A": [1.86, 1.39, 0.75, -0.0, -0.79, -1.41, -1.86], "images_eV": [0.0, 0.81, 1.91, 2.55, 1.9, 0.75, 0.0], "images_cell_moment_muB": [1.0, 1.0, 1.0, 1.0, 1.0, 1.0, 1.0]}, {"minimum_eV": 0.0, "height_A": -1.86, "nearest_neighbours_A": {"W": [2.47, 2.54, 2.54]}}], "crosses_this_far_from_the_axis_A": 0.0}, "structures": {"about": "Cartesian positions in Å, from r²SCAN+rVV10, of the guest and of 24 of the sheet's atoms about its way.", "cell": [[14.265, 8.236, 0.0], [-14.265, 8.236, 0.0], [0.0, 0.0, 17.0]], "empty": ["W 3.12 -1.80 0.00", "W 1.42 0.82 0.00", "S 3.05 0.02 1.56", "S 3.05 0.02 -1.56", "W 4.71 0.92 0.00", "W -1.42 0.82 0.00", "W -3.15 3.62 0.00", "S -1.54 2.64 1.56", "S -1.54 2.64 -1.56", "W 0.00 3.60 0.00", "S 1.54 2.64 1.56", "S 1.54 2.64 -1.56", "W 3.15 3.62 0.00", "W -1.56 -4.54 0.00", "W -3.12 -1.80 0.00", "S -1.51 -2.65 1.56", "S -1.51 -2.65 -1.56", "W 1.56 -4.54 0.00", "W 0.00 -1.64 0.00", "S 1.51 -2.65 1.56", "S 1.51 -2.65 -1.56", "W -4.71 0.92 0.00", "S -3.05 0.02 1.56", "S -3.05 0.02 -1.56"], "landing_from_above": ["Co -0.03 0.02 1.86", "W 3.12 -1.80 0.01", "W 1.47 0.89 0.00", "S 3.08 0.03 1.57", "S 3.08 0.00 -1.56", "W 4.72 0.92 0.00", "W -1.45 0.84 0.01", "W -3.14 3.63 0.00", "S -1.53 2.66 1.57", "S -1.54 2.66 -1.56", "W 0.01 3.63 0.00", "S 1.56 2.68 1.57", "S 1.55 2.69 -1.57", "W 3.16 3.64 -0.01", "W -1.57 -4.55 -0.01", "W -3.14 -1.82 0.00", "S -1.54 -2.69 1.57", "S -1.55 -2.68 -1.57", "W 1.56 -4.54 0.00", "W -0.03 -1.72 0.00", "S 1.51 -2.68 1.57", "S 1.54 -2.67 -1.56", "W -4.71 0.91 0.00", "S -3.07 0.00 1.57", "S -3.07 0.00 -1.56"], "top_of_the_path": ["Co 0.00 0.00 0.00", "W 3.12 -1.80 0.00", "W 1.87 1.08 0.00", "S 3.23 0.01 1.60", "S 3.23 0.01 -1.60", "W 4.82 0.91 0.00", "W -1.87 1.08 0.00", "W -3.20 3.72 0.00", "S -1.62 2.79 1.60", "S -1.62 2.79 -1.60", "W 0.00 3.61 0.00", "S 1.62 2.79 1.60", "S 1.62 2.79 -1.60", "W 3.20 3.72 0.00", "W -1.62 -4.63 0.00", "W -3.12 -1.80 0.00", "S -1.61 -2.80 1.60", "S -1.61 -2.80 -1.60", "W 1.62 -4.63 0.00", "W 0.00 -2.16 0.00", "S 1.61 -2.80 1.60", "S 1.61 -2.80 -1.60", "W -4.82 0.91 0.00", "S -3.23 0.01 1.60", "S -3.23 0.01 -1.60"]}, "run_times": ["relaxation with r²SCAN+rVV10 in our DFT code (3 atoms): 5 s on 8 vCPUs (AMD EPYC).", "starting structures, relaxed by the learned potential PET-MAD-S 1.6 (79 atoms): 45 s on 4 vCPUs (AMD EPYC).", "r²SCAN+rVV10 relaxations in our DFT code, with searches for lower electronic states, 18 runs (79 to 80 atoms): 65 to 834 s each on 16 vCPUs (AMD EPYC).", "a search for resting places and paths, by the learned potential PET-MAD-S 1.6 (80 atoms): 692 s on 8 vCPUs (Intel Xeon).", "r²SCAN+rVV10 climbing elastic band in our DFT code, with a search for lower electronic states at its top (80 atoms): 1,050 s on 16 vCPUs (AMD EPYC).", "single points in our DFT code, with searches for lower electronic states, by r²SCAN+rVV10, rev-vdW-DF2, RPBE, 4 runs (1 to 80 atoms): 174 to 539 s each on 16 vCPUs (AMD EPYC).", "HSE06+rVV10 single point in our DFT code, started from r²SCAN+rVV10's, with searches for lower electronic states, 4 runs (1 to 80 atoms): 36 to 60 s each on one H200.", "single points in our DFT code, with searches for lower electronic states, by r²SCAN+rVV10 (79 atoms): 375 s on 16 vCPUs (AMD EPYC).", "r²SCAN+rVV10 relaxation of the solid metal in our DFT code (2 atoms): 12 s on 8 vCPUs (AMD EPYC)."]}